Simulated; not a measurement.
{"formula": "LiFePO4", "space_group": "Pnma", "property": "relaxed structure and ground state", "method": {"name": "r²SCAN+U (U = 2.5 eV on Fe)", "program": "dft", "in_general": "The crystal is relaxed with density functional theory in a plane-wave PAW code, using r²SCAN+U, with spin. That is r²SCAN, a meta-GGA functional, with Dudarev's U of 1.4 eV on Ti, 1 eV on V, 1 eV on Cr, 1.7 eV on Mn, 2.5 eV on Fe, 2.3 eV on Co, 2.4 eV on Ni, 2.7 eV on Mo and 3 eV on W. DFT starts from a learned potential's guess (PET-MAD or PET-OMat) where that lies near the starting structure, and from the starting structure too where the guess goes far. A few collinear magnetic orders are tried wherever a moment survives, and the relaxation keeps the starting symmetry unless such an order, or an order of the orbitals, lowers it. All this is at 0 K, for perfectly ordered crystals, without zero-point energy, spin–orbit coupling or long-range dispersion forces. Each U acts on the metal's d orbitals, made orthogonal to its neighbours' orbitals. Shinagawa et al. fitted the values to oxides' enthalpies and cathodes' voltages (2026, arXiv:2611.35542), and we refitted V's and Fe's to measured enthalpies, since theirs act on other orbitals and are too strong on these. With a U the d electrons can settle in several states. So where a magnetic ion's electrons have a choice of orbitals, or a magnet has little or no gap, the DFT code searches for the lowest state within the cell. Where its orbitals have less symmetry than the crystal, the atoms are free to follow. Bonding puts some charge into orbitals that are formally empty, most often under 0.4 of an electron for each orbital and spin, but up to about 0.75 in those that point at the anions around trivalent or tetravalent Mn or Ni. So a d shell's printed occupations add up to more than its ion's count, by about 0.3 for a divalent ion in an oxide, 1 for a trivalent one, 2 for a tetravalent one, and 2 to 4.5 where it is formally empty.", "caveats": ["The reference energies of O₂, F₂, Cl₂ and each metal with a U, and most values of U, were fitted to measured formation enthalpies, which may have included this crystal's.", "Iron's U was chosen here to suit measured enthalpies, one measured voltage and the measured band gap of Fe₂O₃."]}, "caution": "Some of these results are doubtful; see the notes after them.", "structure": {"cell": {"a": 10.317, "b": 6.009, "c": 4.688}, "sites": [["Li", "4a", 0, 0, 0], ["Fe", "4c", 0.2186, 0.25, 0.4716], ["P", "4c", 0.4063, 0.25, 0.9169], ["O", "4c", 0.044, 0.25, 0.7102], ["O", "4c", 0.4051, 0.25, 0.2419], ["O", "8d", 0.1651, 0.5462, 0.2843]], "relaxed_in": "r²SCAN+U (U = 2.5 eV on Fe)", "starting_structure": "a measured one from the Crystallography Open Database", "before_relaxation": {"space_group": "Pnma", "cell": {"a": 10.336, "b": 6.006, "c": 4.693}, "sites": [["Li", "4a", 0, 0, 0], ["Fe", "4c", 0.2178, 0.25, 0.4749], ["P", "4c", 0.4051, 0.25, 0.9184], ["O", "4c", 0.0426, 0.25, 0.7055], ["O", "4c", 0.4029, 0.25, 0.2431], ["O", "8d", 0.1657, 0.5468, 0.285]]}}, "values": {"volume_Å3_per_atom": 10.38, "density_g_per_cm3": 3.61, "formation_energy_eV_per_atom": -2.363, "band_gap_eV": 3.43, "least_direct_gap_eV": 3.46, "magnetic_order": "antiferromagnetic", "net_spin_moment_μB_per_formula_unit": 0.0, "largest_atomic_spin_moment_μB": 3.46}, "measured": ["Measured at 293 K: a = 10.336 Å, b = 6.006 Å and c = 4.693 Å (Janssen et al., Chemistry of Materials, 2013; COD 4001845). The relaxed volume is 0.2% smaller. In the measured cell, the relaxed fractional coordinates put every atom within 0.03 Å of its measured place."], "notes_on_the_results": {"notes": ["Relaxed LiFePO₄: space group Pnma, 28 atoms in the primitive cell, 10.38 Å³ per atom, 3.61 g/cm³", "Neighbours: Li has 6 O (2 at 2.08, 2 at 2.16 and 2 at 2.18 Å) [LiO₆ octahedron, angles 71 to 109°]. Fe has 6 O at 2.06 to 2.26 Å [FeO₆ octahedron, angles 66 to 120°]. P has 4 O (1 at 1.52, 1 at 1.54 and 2 at 1.56 Å). O1 has 1 P at 1.54 Å, 2 Li at 2.08 Å and 1 Fe at 2.12 Å. O2 has 1 P at 1.52 Å, 2 Li at 2.16 Å and 1 Fe at 2.21 Å. O3 has 1 P at 1.56 Å, 2 Fe at 2.06 and 2.26 Å and 1 Li at 2.18 Å. The shortest Li–Li distance is 3.00 Å, Li–Fe 3.27 Å and Fe–Fe 3.87 Å.", "Formation energy: −2.363 eV per atom, from bcc Li (space group Im-3m), Fe's fitted energy, black P (space group Cmce; measured enthalpies usually start from red P or else from white P, which lies higher) and O₂'s fitted energy.", "Magnetism: antiferromagnetic, with no net moment. Spins are opposed in all of the Fe–Fe pairs at 3.87 Å and in none at 4.69 Å. The spins form alternating (010) layers, 3.0 Å apart. The moments within atomic spheres, whose radii are about 0.4 of each atom's shortest bond and so grow with it, are Fe ±3.46 μB.", "This is the lowest state found from 14 collinear starts. On the structure relaxed from parallel spins, rougher runs with fewer k-points give the states these energies in meV per Fe, by the share of Fe–Fe pairs that are opposed: this order (all at 3.87 Å, all at 5.43 Å and none at 5.56 Å), −12.7; all at 3.87 Å, none at 5.43 Å and all at 5.56 Å, −10.3; half at 3.87 Å, half at 5.43 Å and none at 5.56 Å, −8.2; half at 3.87 Å, half at 5.43 Å and half at 5.56 Å, −8.1; parallel, 0. With the full k-points, and relaxed only where that promised a gain, this state lies 12.7 meV per Fe below parallel spins. Relaxing this order promised next to no gain, so its structure is the one to which the parallel start relaxed. The list leaves out further states, from −8.1 up.", "Occupations of the d shells' natural orbitals, out of 1 for each spin, with U = 2.5 eV on Fe: Fe, majority 1.00 × 3, 0.99 × 2 and minority 0.99, 0.09 × 2, 0.04, 0.03.", "These electrons may settle in several states, and this is the lowest that a search found in this cell.", "Band gap (r²SCAN+U): 3.43 eV, indirect, from the zone-boundary point k = (0, 0.5, 0.5) to Γ. The least direct gap is 3.46 eV, at Γ. Here k is in the reciprocal axes of the conventional cell."]}, "run_times": {"this_calculation": ["The learned potential PET-OMat, first guess at the structure, which DFT may not use (28 atoms): 9 s on 4 vCPUs (Intel Xeon).", "r²SCAN+U single point, 15 runs (28 atoms): from 7 s (24 k-points, light settings) to 72 s (36 k-points, spin-polarised) on 4 vCPUs, summing to 9.5 min.", "r²SCAN+U single point, 10 runs (spin-polarised): from 11 s (56 atoms, 16 k-points, light settings) to 72 s (28 atoms, 120 k-points) on 16 vCPUs, summing to 4.2 min.", "r²SCAN+U search for the lowest filling of the orbitals, 2 runs (28 atoms, 12 k-points, spin-polarised, light settings): 49 to 85 s each on 4 vCPUs (Intel Xeon).", "r²SCAN+U relaxation (28 atoms, 36 k-points, spin-polarised, 8 steps): 2.6 min on 16 vCPUs (Intel Xeon).", "r²SCAN+U single point with band energies, 2 runs (28 atoms, 120 k-points, spin-polarised): 93 s (bands at 15 k-points) and 1.9 min (bands at 72 k-points) on 16 vCPUs (Intel Xeon).", "Together these used 3.5 vCPU-hours."]}}